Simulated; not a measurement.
{"formula": "CeAl3", "space_group": "P6_3/mmc", "property": "altermagnetism and spin splitting", "method": {"name": "r²SCAN", "program": "dft", "known_error": "Its classing of a given order agreed with a second analysis for all 137 antiferromagnets in our tests, so it is as sure as the calculated order and structure."}, "notes": ["In the calculated order, spins are opposed in all of the Ce–Ce pairs at 4.42 Å and in none at 4.58 Å. The real crystal's pattern can be another.", "The remaining notes are on the crystal's structure and ground state.", "r²SCAN leaves the 4f electron of trivalent Ce at the Fermi level, which can make an insulator a metal. A partly filled 4f shell has several states in r²SCAN, and a calculation can end in one that is up to 0.1 eV per atom above the lowest.", "r²SCAN can give a metal moments that are too large, or that the real one lacks, and can choose the wrong order."], "caution": "The crystal's structure or ground state is in some doubt; see the notes after the results.", "values": {"is_altermagnet": false, "largest_spin_moment_within_a_sphere_μB": 0.87}, "measured": ["Measured: ordered moment 0.3 μB (for Ce)."], "structure": {"cell": {"a": 6.541, "c": 4.581}, "sites": [["Ce", "2c", "1/3", "2/3", 0.25], ["Al", "6h", 0.8598, 0.7196, 0.25]], "relaxed_in": "r²SCAN", "starting_structure": "a calculated one from the Materials Project"}, "ground_state": {"method": "r²SCAN", "program": "dft", "energy_above_hull_meV_per_atom": 0, "magnetic_order": "antiferromagnetic", "kind_of_order_is_decided_in_this_method": false}, "notes_on_the_results": {"notes": ["It isn't an altermagnet, since an inversion takes one spin's atoms to the other's, which makes the two spins' bands the same at every k-point. None of the orders that were searched is one.", "The remaining notes are on the crystal's structure and ground state.", "Learned potentials relaxed some other structures of this formula and put them higher, and DFT didn't calculate them, so one may still be lower.", "The magnetic order is undecided, since the lowest states are too close to rank with confidence.", "A distortion to a lower symmetry strains the crystal by up to 0.4% and shifts atoms by up to 0.02 Å, which is averaged out in the structure that is given."]}}